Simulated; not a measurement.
{"series": "Guests on O's site in Cu2O (Pn-3m)", "what_changes": "the guest", "about": "These values are gathered from the members' own records, and the series may have further members that aren't given here. A pair of members is compared in the methods that have both. The methods disagree on it if two put it in opposite orders, each by more than any stated margin, and it's otherwise too close to tell if one is within that margin. Signs are counted likewise. A percentage is null where the mean size is within the margin. Agreement between methods doesn't show that they're right.", "quantities": [{"quantity": "the donor level, at which it stops being positive, in eV below the conduction-band bottom", "methods_and_checks": ["Each member is one guest atom in a supercell at one k-point, corrected for the cell's size, and usually by a larger cell in r²SCAN, which in narrow gaps has four. With VASP its structures were searched for in PBEsol and relaxed in r²SCAN, with rVV10 where that is named. The hybrids HSE06 and DD-RSH-CAM, in our DFT code, start mainly from those and from each other's, and r²SCAN's levels are set against HSE06's band edges, so the three aren't independent. Spin–orbit coupling is left out. Where an element has several sites, members may be on different ones. A value that isn't settled is left out, and the members' own records have further doubts. On 104 measured levels r²SCAN was 14% of the gap off on average, which passed our mark. It missed on 3d metals on a site and in Ge. On 105 measured levels HSE06 was 13% of the gap off on average, which passed our mark. It missed on 3d metals on a site, on interstitials and in Ge. On 98 measured levels DD-RSH-CAM was 16% of the gap off on average, which passed our mark. It missed on 3d metals on a site, on interstitials, in Ge, on single acceptors, on interstitial hydrogen and on 3d metals. The tests of the method as it's run here weren't blind: the calculation, and our rules for which values count, were refined after results on those cases had been seen, though nothing was fitted to them. In earlier blind tests against measurement, all three passed our mark on hydrogen and missed it on single donors, and r²SCAN passed it on 3d metals and missed it on single acceptors. A level in the gap is never negative, so the tally of signs says nothing here."], "members": [{"member": "H", "note": "It isn't settled in DD-RSH-CAM.", "r²SCAN": 0.9, "HSE06": 0.72}, {"member": "B", "note": "It isn't settled in DD-RSH-CAM.", "r²SCAN": 1.03, "HSE06": 1.17}, {"member": "C", "note": "It isn't settled in DD-RSH-CAM.", "r²SCAN": 1.51, "HSE06": 2.01}, {"member": "N", "note": "It isn't settled in r²SCAN and DD-RSH-CAM.", "HSE06": 1.86}, {"member": "F", "note": "It isn't settled in DD-RSH-CAM.", "r²SCAN": 2.0, "HSE06": 1.29}, {"member": "Si", "note": "It isn't settled in DD-RSH-CAM.", "r²SCAN": 1.41, "HSE06": 1.42}, {"member": "P", "note": "None is counted, though there may be one, in r²SCAN and HSE06. It isn't settled in DD-RSH-CAM."}, {"member": "S", "note": "None was found in each method."}, {"member": "As", "note": "None is counted, though there may be one, in r²SCAN. It isn't settled in DD-RSH-CAM. It was also given starting structures that our other runs suggested, which other members may have lacked.", "HSE06": 1.68}], "agreement": {"margin": 0.05, "r²SCAN against HSE06": {"on_each_member's_sign": {"agree": 5, "disagree": 0}, "on_each_pair's_order": {"agree": 8, "disagree": 2}, "mean_difference": 0.048, "mean_absolute_difference_as_percent_of_the_mean_size": 23.3, "mean_absolute_difference_in_changes_between_members_as_percent_of_their_mean_size": 96.8}}}, {"quantity": "the acceptor level, at which it turns negative, in eV above the valence-band top", "methods_and_checks": ["Each member is one guest atom in a supercell at one k-point, corrected for the cell's size, and usually by a larger cell in r²SCAN, which in narrow gaps has four. With VASP its structures were searched for in PBEsol and relaxed in r²SCAN, with rVV10 where that is named. The hybrids HSE06 and DD-RSH-CAM, in our DFT code, start mainly from those and from each other's, and r²SCAN's levels are set against HSE06's band edges, so the three aren't independent. Spin–orbit coupling is left out. Where an element has several sites, members may be on different ones. A value that isn't settled is left out, and the members' own records have further doubts. On 104 measured levels r²SCAN was 14% of the gap off on average, which passed our mark. It missed on 3d metals on a site and in Ge. On 105 measured levels HSE06 was 13% of the gap off on average, which passed our mark. It missed on 3d metals on a site, on interstitials and in Ge. On 98 measured levels DD-RSH-CAM was 16% of the gap off on average, which passed our mark. It missed on 3d metals on a site, on interstitials, in Ge, on single acceptors, on interstitial hydrogen and on 3d metals. The tests of the method as it's run here weren't blind: the calculation, and our rules for which values count, were refined after results on those cases had been seen, though nothing was fitted to them. In earlier blind tests against measurement, all three passed our mark on hydrogen and missed it on single donors, and r²SCAN passed it on 3d metals and missed it on single acceptors. A level in the gap is never negative, so the tally of signs says nothing here."], "members": [{"member": "H", "note": "It isn't settled in DD-RSH-CAM.", "r²SCAN": 1.65, "HSE06": 1.49}, {"member": "B", "note": "It isn't settled in DD-RSH-CAM.", "r²SCAN": 1.39, "HSE06": 1.3}, {"member": "C", "note": "It isn't settled in DD-RSH-CAM.", "r²SCAN": 1.27, "HSE06": 0.87}, {"member": "N", "note": "It isn't settled in r²SCAN and DD-RSH-CAM.", "HSE06": 0.6}, {"member": "F", "note": "It isn't settled in DD-RSH-CAM.", "r²SCAN": 0.99, "HSE06": 0.76}, {"member": "Si", "note": "It isn't settled in DD-RSH-CAM.", "r²SCAN": 1.55, "HSE06": 0.93}, {"member": "P", "note": "It isn't settled in DD-RSH-CAM.", "r²SCAN": 1.14, "HSE06": 0.7}, {"member": "S", "note": "None was found in each method."}, {"member": "As", "note": "It isn't settled in DD-RSH-CAM. It was also given starting structures that our other runs suggested, which other members may have lacked.", "r²SCAN": 1.29, "HSE06": 0.56}], "agreement": {"margin": 0.05, "r²SCAN against HSE06": {"on_each_member's_sign": {"agree": 7, "disagree": 0}, "on_each_pair's_order": {"agree": 16, "disagree": 4, "too_close_to_tell": 1}, "mean_difference": 0.381, "mean_absolute_difference_as_percent_of_the_mean_size": 40.4, "mean_absolute_difference_in_changes_between_members_as_percent_of_their_mean_size": 73.3}}}, {"quantity": "formation energy from the elements at 0 K, with the Fermi level in mid-gap, in eV", "methods_and_checks": ["The guest comes from its element at 0 K, and any atom that it replaces returns to its own, so no compound limits their chemical potentials. The Fermi level is in the middle of HSE06's gap, and each method has its own lowest charge there. The elements have r²SCAN's structures and magnetic orders in each method, but for weak moments and moves worth under 0.05 eV, and any change that r²SCAN found in a larger supercell is added in each. Unless it's noted otherwise, the r²SCAN and rev-vdW-DF2 values are VASP's, shifted by our DFT code's difference from it on single points in r²SCAN. The HSE06 value comes from the same code and supercells as its levels, with no dispersion forces. The rev-vdW-DF2 value comes from single points in VASP on r²SCAN's structures and spins, at each charge within 0.5 eV of the lowest in r²SCAN. HSE06's and rev-vdW-DF2's formation energies haven't been checked against measurements."], "members": [{"member": "H", "r²SCAN": 2.82, "HSE06": 2.87, "rev-vdW-DF2": 2.73}, {"member": "B", "r²SCAN": 3.22, "HSE06": 3.97, "rev-vdW-DF2": 2.95}, {"member": "C", "note": "The charge in mid-gap is 0 in r²SCAN, −1 in HSE06, 0 in rev-vdW-DF2.", "r²SCAN": 4.79, "HSE06": 5.34, "rev-vdW-DF2": 4.71}, {"member": "N", "r²SCAN": 2.75, "HSE06": 2.84, "rev-vdW-DF2": 2.61}, {"member": "F", "r²SCAN": 0.34, "HSE06": 0.71, "rev-vdW-DF2": 0.24}, {"member": "Si", "note": "The charge in mid-gap is 0 in r²SCAN, −1 in HSE06, 0 in rev-vdW-DF2.", "r²SCAN": 3.61, "HSE06": 4.56, "rev-vdW-DF2": 3.39}, {"member": "P", "note": "The charge in mid-gap is 0 in r²SCAN, −1 in HSE06, 0 in rev-vdW-DF2.", "r²SCAN": 2.46, "HSE06": 2.63, "rev-vdW-DF2": 2.68}, {"member": "S", "r²SCAN": 1.29, "HSE06": 1.16, "rev-vdW-DF2": 1.53}, {"member": "As", "note": "The charge in mid-gap is 0 in r²SCAN, −1 in HSE06, 0 in rev-vdW-DF2. It was also given starting structures that our other runs suggested, which other members may have lacked.", "r²SCAN": 3.13, "HSE06": 3.25, "rev-vdW-DF2": 3.12}], "agreement": {"margin": 0.1, "all methods": {"on_each_member's_sign": {"agree": 9, "disagree": 0}, "on_each_pair's_order": {"agree": 32, "disagree": 1, "too_close_to_tell": 3}}, "HSE06 against r²SCAN": {"on_each_member's_sign": {"agree": 9, "disagree": 0}, "on_each_pair's_order": {"agree": 34, "disagree": 0, "too_close_to_tell": 2}, "mean_difference": 0.324, "mean_absolute_difference_as_percent_of_the_mean_size": 13.0, "mean_absolute_difference_in_changes_between_members_as_percent_of_their_mean_size": 28.5}, "rev-vdW-DF2 against r²SCAN": {"on_each_member's_sign": {"agree": 9, "disagree": 0}, "on_each_pair's_order": {"agree": 32, "disagree": 0, "too_close_to_tell": 4}, "mean_difference": -0.05, "mean_absolute_difference_as_percent_of_the_mean_size": 5.6, "mean_absolute_difference_in_changes_between_members_as_percent_of_their_mean_size": 13.7}}}, {"quantity": "its charge with the Fermi level in mid-gap", "methods_and_checks": ["Each member is one guest atom in a supercell at one k-point, corrected for the cell's size, and usually by a larger cell in r²SCAN, which in narrow gaps has four. With VASP its structures were searched for in PBEsol and relaxed in r²SCAN, with rVV10 where that is named. The hybrids HSE06 and DD-RSH-CAM, in our DFT code, start mainly from those and from each other's, and r²SCAN's levels are set against HSE06's band edges, so the three aren't independent. Spin–orbit coupling is left out. Where an element has several sites, members may be on different ones. A value that isn't settled is left out, and the members' own records have further doubts. On 104 measured levels r²SCAN was 14% of the gap off on average, which passed our mark. It missed on 3d metals on a site and in Ge. On 105 measured levels HSE06 was 13% of the gap off on average, which passed our mark. It missed on 3d metals on a site, on interstitials and in Ge. On 98 measured levels DD-RSH-CAM was 16% of the gap off on average, which passed our mark. It missed on 3d metals on a site, on interstitials, in Ge, on single acceptors, on interstitial hydrogen and on 3d metals. The tests of the method as it's run here weren't blind: the calculation, and our rules for which values count, were refined after results on those cases had been seen, though nothing was fitted to them. In earlier blind tests against measurement, all three passed our mark on hydrogen and missed it on single donors, and r²SCAN passed it on 3d metals and missed it on single acceptors. In the tallies, a charge of 0 or two equal charges count as too close to tell."], "members": [{"member": "H", "r²SCAN": 1.0, "HSE06": 1.0}, {"member": "B", "r²SCAN": 0.0, "HSE06": 0.0}, {"member": "C", "r²SCAN": 0.0, "HSE06": -1.0}, {"member": "N", "r²SCAN": -1.0, "HSE06": -1.0}, {"member": "F", "r²SCAN": -1.0, "HSE06": -1.0}, {"member": "Si", "r²SCAN": 0.0, "HSE06": -1.0}, {"member": "P", "r²SCAN": 0.0, "HSE06": -1.0}, {"member": "S", "r²SCAN": 0.0, "HSE06": 0.0, "DD-RSH-CAM": 0.0}, {"member": "As", "note": "It was also given starting structures that our other runs suggested, which other members may have lacked.", "r²SCAN": 0.0, "HSE06": -1.0}], "agreement": {"all methods": {"on_each_member's_sign": {"agree": 3, "disagree": 0, "too_close_to_tell": 6}, "on_each_pair's_order": {"agree": 12, "disagree": 0, "too_close_to_tell": 24}}, "HSE06 against r²SCAN": {"on_each_member's_sign": {"agree": 3, "disagree": 0, "too_close_to_tell": 6}, "on_each_pair's_order": {"agree": 12, "disagree": 0, "too_close_to_tell": 24}, "mean_difference": -0.444, "mean_absolute_difference_as_percent_of_the_mean_size": 133.3, "mean_absolute_difference_in_changes_between_members_as_percent_of_their_mean_size": 90.9}}}, {"quantity": "the distance from the guest to its nearest atom at that charge, in Å", "methods_and_checks": ["It is VASP's, in the first supercell, after a search in PBEsol, and wasn't checked against measurement. Each functional relaxes from the last one's structure, and stops once it's predicted to gain under 8 meV more (16 in r²SCAN, after its first step), so distances may be a few hundredths of an Å off its own minimum, or still the last one's."], "members": [{"member": "H", "r²SCAN": 1.62}, {"member": "B", "r²SCAN": 1.31}, {"member": "C", "r²SCAN": 1.8}, {"member": "N", "r²SCAN": 1.8}, {"member": "F", "r²SCAN": 2.2}, {"member": "Si", "r²SCAN": 1.6}, {"member": "P", "r²SCAN": 2.1}, {"member": "S", "r²SCAN": 2.09}, {"member": "As", "note": "It was also given starting structures that our other runs suggested, which other members may have lacked.", "r²SCAN": 2.23}]}]}